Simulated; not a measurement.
{"material": "amorphous Sn₅₆Zn₄₄ oxide", "nominal_atomic_percent": {"O": 60.94, "Sn": 21.88, "Zn": 17.19}, "how_its_cells_were_made": "The learned potential PET-MAD-S 1.6 cooled 6 melts of about 100 atoms (starting temperature 3200 to 3600 K) at 70 to 80 K/ps, with its pressure corrected to DFT's, to 45% of their starting temperature, and then to 300 K in a few ps. VASP, in r²SCAN+rVV10 without spin, then relaxed each glass's atoms and volume at 0 K. Springs kept the hot anions from pairing. So fast a quench leaves more disorder than a real glass has, and the composition may really crystallise or unmix.", "cell": "Number 3 of 6. One cell's values scatter about the glass's.", "atoms_in_the_cell": {"O": 62, "Sn": 22, "Zn": 18}, "structure": {"method": "A learned potential's quench, last relaxed in r²SCAN+rVV10 by our DFT code.", "cubic_cell_side_angstrom": 10.767, "positions_angstrom": {"O": [[1.91, 9.06, 7.65], [5.31, 5.55, 0.37], [6.99, 5.52, 3.33], [10.08, 8.12, 6.42], [5.46, 7.81, 2.61], [0.59, 3.36, 0.76], [7.41, 7.32, 6.15], [0.5, 7.15, 9.25], [8.92, 8.06, 3.83], [7.34, 5.29, 8.51], [7.12, 2.29, 7.2], [1.32, 4.18, 3.63], [3.81, 6.0, 4.02], [2.63, 8.81, 1.49], [2.13, 0.81, 6.16], [4.94, 1.42, 1.03], [1.29, 1.65, 9.33], [8.14, 10.21, 10.31], [3.4, 7.4, 9.96], [4.2, 10.28, 2.92], [5.3, 9.07, 7.58], [0.2, 1.59, 3.58], [5.56, 9.67, 0.61], [2.21, 3.77, 6.31], [1.62, 6.28, 6.29], [3.14, 2.08, 3.83], [2.06, 1.04, 1.17], [10.14, 4.95, 7.23], [2.24, 4.72, 9.15], [1.69, 7.42, 3.61], [3.86, 1.82, 7.7], [9.42, 5.24, 10.5], [10.1, 10.02, 2.11], [8.08, 2.23, 4.09], [7.14, 2.78, 0.26], [9.12, 0.07, 4.87], [6.72, 9.85, 4.72], [10.38, 2.47, 6.2], [7.82, 4.54, 5.8], [3.17, 10.3, 9.75], [3.69, 8.53, 5.27], [10.56, 7.52, 1.4], [1.8, 5.91, 0.98], [7.76, 10.31, 7.04], [5.7, 3.24, 2.81], [4.42, 6.04, 7.62], [3.17, 3.55, 1.31], [5.25, 1.07, 5.26], [0.83, 9.62, 4.63], [9.93, 5.4, 4.5], [7.81, 7.53, 0.86], [6.34, 7.6, 9.4], [9.29, 4.11, 2.14], [9.52, 1.42, 0.9], [8.78, 8.22, 8.81], [6.09, 0.57, 9.25], [10.5, 10.76, 7.42], [9.24, 2.82, 9.05], [4.72, 3.97, 5.61], [7.33, 0.34, 2.28], [4.46, 3.45, 9.76], [0.31, 9.47, 10.26]], "Sn": [[7.27, 1.04, 5.63], [0.3, 0.6, 5.48], [9.18, 0.89, 2.85], [8.36, 3.85, 7.57], [0.02, 8.48, 3.19], [0.45, 4.25, 5.51], [1.7, 2.54, 2.53], [9.17, 3.28, 0.27], [5.26, 3.52, 0.91], [8.38, 8.97, 5.6], [6.96, 9.56, 8.75], [10.71, 8.89, 8.26], [2.23, 3.1, 10.32], [1.53, 7.73, 0.14], [8.34, 4.24, 3.89], [3.55, 2.24, 5.8], [3.41, 5.44, 5.98], [8.11, 6.6, 9.84], [6.78, 0.68, 0.36], [3.59, 8.25, 3.32], [3.69, 10.51, 0.87], [4.05, 5.55, 9.55]], "Zn": [[2.49, 0.44, 8.14], [6.14, 9.67, 2.81], [2.27, 5.64, 2.81], [10.65, 5.46, 1.33], [7.53, 7.19, 2.75], [5.52, 2.17, 8.42], [0.43, 0.49, 0.21], [3.66, 8.79, 8.59], [1.76, 8.31, 5.85], [6.12, 6.96, 7.44], [5.34, 4.77, 3.91], [9.07, 6.31, 6.08], [5.67, 7.67, 0.59], [0.92, 5.71, 8.14], [4.88, 1.47, 3.2], [5.0, 9.8, 5.79], [9.27, 9.01, 0.56], [10.52, 1.76, 8.14]]}}, "density": {"method": "The volume that VASP's r²SCAN+rVV10 gave after the learned potential's quench.", "known_error": "It was 4% from the measured density (root mean square) in 45 oxide glasses and dense films.", "g_per_cm3": 6.36}, "thermal_conductivity": {"method": "Calculated by the harmonic theory of Allen and Feldman, in r²SCAN+rVV10 without spin, by our plane-wave PAW DFT code. That relaxed the cell's atoms again at its volume, to 0.003 eV/Å, and found its force constants by perturbation theory, at 500 eV and Γ. They were interpolated to 4×4×4 wavevectors, with the long-ranged forces of the Born charges. A mode's diffusivity sums its couplings to the others by the heat flux, and we gave that sum's delta function a Gaussian's standard deviation of 1 meV, which is four spacings of the lower half of the modes. The modes have Bose–Einstein statistics, and the structure is frozen at every temperature. Anharmonicity, the long free paths of sound waves, any electrons' heat and a film's interfaces are left out.", "known_error": "It usually reads low, and it failed its check on films. For about 55 bulk oxide glasses at room temperature, it gave a median 0.8 of the measured value, and 0.65 to 1.1 for eight in ten. About a quarter of those were measured as diffusivities, which we multiplied by our own heat capacities. For 19 oxide and nitride films the median was 0.8 too, but that range was 0.5 to 1.6, and it predicted the changes between one laboratory's films no better than assuming none. In–Zn and In–Ga–Zn oxides read 0.45 to 0.75, and no oxide of Hf or Zr could be checked. Other temperatures are nearly unchecked, and the cold values can be much lower still, as Si₃N₄'s was at 100 K.", "at_300_k_w_per_m_k": 0.815, "along_x_y_and_z_at_300_k_w_per_m_k": [0.769, 0.818, 0.859], "by_temperature_w_per_m_k": {"100 K": 0.457, "150 K": 0.601, "200 K": 0.7, "250 K": 0.768, "300 K": 0.815, "400 K": 0.873, "500 K": 0.905, "600 K": 0.924}}, "dielectric_response": {"method": "Perturbation theory in r²SCAN+rVV10 by our DFT code, on a shifted 2×2×2 mesh, with the ions' part from the harmonic modes at Γ. One soft mode can dominate that part in a cell.", "known_error": "These weren't themselves checked against measurements. In 356 oxide cells both constants were a median 2% above those of a method in VASP, whose static constant erred by about 25% against measured oxides. That one was 1.6 to 1.8 times too high for five of nine films with much La or Zr, and only 0.4 to 0.6 of the four highest measured constants, those of Nb₂O₅, SrTa₂O₆, LaLuO₃ and a bismuth borate.", "electronic_dielectric_constant": 4.38, "static_dielectric_constant": 15.0, "mean_born_charges_e": {"O": -2.08, "Sn": 4.03, "Zn": 2.22}}, "run_times": ["r²SCAN+rVV10 relaxation, perturbation theory with a field and Allen–Feldman sums in our DFT code (102 atoms): 784 s on 16 vCPUs (AMD EPYC)."]}